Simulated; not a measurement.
{"formula": "Nd2SiO4Se", "space_group": "Pbcm", "property": "refractive index and optical absorption", "method": {"name": "r²SCAN by independent particles, moved to HSE06's gap, without excitons, local fields, phonons or spin–orbit coupling", "program": "our DFT code"}, "notes": ["The 4f electrons of Nd are held in the core, so every transition from or to them is missing, and the real crystal can absorb light below these onsets.", "The onsets share the error of HSE06's gap. In our tests on six semiconductors with 4f electrons in the core, HSE06's gap was narrower than the measured one, mostly an edge of absorption, by 0.35 eV on average and by up to 0.6.", "Coordinates of k are in the reciprocal axes of the conventional cell.", "The remaining notes are on the crystal's structure and ground state.", "Nd is calculated as trivalent, with its 4f electrons held in the core, so their moment and levels are left out. Its PAW file is pslibrary's, regenerated with an added f projector that was set by agreement with VASP.", "The gap in r²SCAN is usually too narrow, but the 4f levels that are left out, above all Pr's and Tb's, can really lie inside a wide gap, and make the real one narrower still."], "values": {"refractive_index_at_long_wavelengths": 2.18, "electronic_permittivity": 4.75, "refractive_index_at_589_nm": 2.26, "refractive_index_at_589_nm_by_polarisation": {"along a": 2.28, "along b": 2.26, "along c": 2.25}, "birefringence_at_long_wavelengths": 0.04, "birefringence_at_589_nm": 0.028, "abbe_number": 19, "onset_of_direct_absorption_at_1_per_μm_eV": 3.74, "onset_above_band_gap_eV": 0.11, "onset_of_direct_absorption_at_10_per_μm_eV": 3.9, "direct_absorption_at_589_nm_per_μm": 0, "efficiency_of_an_ideal_solar_cell_0.5_μm_thick_by_direct_absorption_percent": 0.5}, "structure": {"cell": {"a": 6.204, "b": 7.197, "c": 11.054}, "sites": [["Nd", "4c", 0.1079, 0.25, 0], ["Nd", "4d", 0.3718, 0.5352, 0.25], ["Si", "4c", 0.612, 0.25, 0], ["O", "8e", 0.2309, 0.5753, 0.0324], ["O", "8e", 0.4511, 0.2341, 0.6173], ["Se", "4d", 0.0781, 0.8895, 0.25]], "relaxed_in": "r²SCAN", "starting_structure": "a calculated one from the Materials Project"}, "ground_state": {"method": "r²SCAN", "program": "our DFT code", "energy_above_hull_meV_per_atom": 0, "magnetic_order_without_4f_moments": "none"}, "notes_on_the_results": {"notes": ["Every transition is moved up by 0.52 eV, which makes the least direct gap 3.67 eV, as in HSE06. The band gap in HSE06 is 3.63 eV, and without phonons nothing is absorbed between the two.", "The transition across r²SCAN's least direct gap, at the zone-boundary point k = (0.5, 0, 0), is weak: its Kane energy 2|p|²/m is 0.11 eV, as a mean over polarisations (0.00 along a, 0.33 along b and 0.00 along c). That is summed over the 2 transitions within about 0.03 eV of the lowest. The first transition at that point whose mean Kane energy is 1 eV or more lies 0.36 eV higher.", "Some polarisation reaches 1 per μm at 3.72 eV, and at 3.94 eV all of them do, a spread of 0.22 eV. By axis, it is first reached at 3.93 eV along a, 3.72 eV along b and 3.94 eV along c.", "Up to 11 eV, the mean ε₂, smoothed, has peaks of 2.0 at 4.1 eV, 8.3 at 5.9 eV and 4.6 at 9.7 eV."], "on_the_method": {"known_error": "We have no test with 4f electrons held in the core, and in our tests on 54 other crystals with direct gaps over 1.2 eV, it missed the refractive index measured below the gap by 3% on average."}}, "run_times": {"this_property": ["Our DFT code, HSE06 single point with band energies (32 atoms, 12 k-points, bands at 7 k-points): 6.7 min on 16 vCPUs (AMD EPYC).", "Our DFT code, r²SCAN single point with independent-particle optics, 2 runs (32 atoms, 36 k-points): 57 s (1 k-point for the optics, 92 empty bands) and 23 min (142 empty bands) on 4 vCPUs (AMD EPYC).", "Together these used 3.4 vCPU-hours."]}}